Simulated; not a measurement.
{"formula": "Rb2BaMo2O8", "space_group": "R-3m", "property": "electronic permittivity and Born charges", "method": {"name": "HSE06 perturbation theory, with the ions held, on the structure from r²SCAN", "program": "dft", "known_error": "In our tests of HSE06 on 19 crystals without moments, the electronic permittivity was typically 2% from the measured one, and at worst 35% too low."}, "notes": ["The indices and the reflectance, at normal incidence, hold well below the gap and above the vibrations, and the polarisability is by Clausius and Mossotti's relation. A single permittivity is a mean over directions, and the single index and the reflectance follow from the mean electronic permittivity. The principal indices are listed lowest first, and the birefringence is their spread.", "Tensors have x along a and y in the plane of a and b, and a Born tensor is that of the atom at its site's listed position, with a row for each direction of the field. An element's sites are numbered in the structure's order.", "The remaining notes are on the crystal's structure and ground state.", "In a wide-gap oxide of Ti, V, Nb, Ta, Mo or W, the gap in r²SCAN is typically 0 to 15% below the measured edge of absorption, by our tests."], "caution": "Some of these results are doubtful; see the notes after them.", "values": {"electronic_permittivity": 2.86, "refractive_index": 1.69, "principal_refractive_indices": [1.663, 1.707, 1.707], "birefringence": 0.044, "reflectance_below_the_gap": 0.066, "electronic_polarisability_Å3_per_formula_unit": 21.6, "electronic_permittivity_tensor": [[2.91, 0, 0], [0, 2.91, 0], [0, 0, 2.77]], "born_charges_e": [{"site": "Rb", "mean": 1.4, "tensor": [[1.27, 0, 0], [0, 1.27, 0], [0, 0, 1.66]]}, {"site": "Ba", "mean": 2.73, "tensor": [[2.99, 0, 0], [0, 2.99, 0], [0, 0, 2.22]]}, {"site": "Mo", "mean": 3.59, "tensor": [[3.75, 0, 0], [0, 3.75, 0], [0, 0, 3.28]]}, {"site": "O1", "mean": -1.39, "tensor": [[-0.86, 0, 0], [0, -0.86, 0], [0, 0, -2.46]]}, {"site": "O2", "mean": -1.65, "tensor": [[-2.4, 0.9, 0.34], [0.9, -1.36, -0.2], [0.38, -0.22, -1.19]]}]}, "structure": {"cell": {"a": 6.072, "c": 22.213}, "sites": [["Rb", "6c", 0, 0, 0.1965], ["Ba", "3a", 0, 0, 0], ["Mo", "6c", 0, 0, 0.4013], ["O", "6c", 0, 0, 0.3221], ["O", "18h", 0.1597, 0.8403, 0.5733]], "relaxed_in": "r²SCAN", "starting_structure": "a calculated one from the Materials Cloud three-dimensional crystals database, as copied in the data set Massive Atomic Diversity"}, "ground_state": {"method": "r²SCAN", "program": "dft", "energy_above_hull_meV_per_atom": 0, "magnetic_order": "none"}, "notes_on_the_results": {"notes": ["The structure's stability wasn't tested in HSE06. In r²SCAN a vibration at Γ is imaginary, at 40i cm⁻¹."]}, "run_times": {"this_property": ["HSE06 single point (13 atoms, 16 k-points): 8 s on 16 vCPUs (AMD EPYC).", "HSE06 DFPT permittivity and Born charges with their ground state (13 atoms, 16 k-points, further k-points of its own for the field's response): 30 s on 16 vCPUs (AMD EPYC).", "Together these used 10 vCPU-minutes."]}}